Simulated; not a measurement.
{"material": "amorphous SiO₂/largely crystalline HfO₂ with an oxide layer of 50% Ba and 50% Y, at 3.6×10¹⁴ cations/cm²", "family": "thinner and thicker dipole layers between amorphous silica and largely crystalline hafnia", "design": {"dopant": "Y", "codopant": "Ba", "share": 50, "cations": 4}, "added_cations_1e14_per_cm2": {"Ba": 1.81, "Y": 1.81}, "method": "Learned potentials made this structure. NEP89 quenched the two films, and PET-MAD relaxed them, and then, with every mass set to 25 u, melted the middle of the stack at 5000 K, held it at 3200 K for 4.5 ps, cooled it to 1400 K in 9 ps and then to 100 K, and relaxed it. r²SCAN at 500 eV (PAW, Γ point, dipole correction) then relaxed it for up to 12 steps, towards 0.12 eV/Å. Atoms tagged 0 stayed where the potentials put them, and those tagged 2 moved as one body. The undoped stacks' and crystalline oxides' values were calculated beforehand in the DFT code, with the same PAW files. A threshold shift is the vacuum step of a blank, which is the same stack with a layer of HfO₂, less this stack's. The blank's layer has as many cations as this one. What HSE06 adds to the blank is taken from a blank with eight. No cell was tested for whether bonds still join the silica to the hafnia.", "check_against_measurements": "At this dose the method failed its check. With La, Al and Y, mean shifts from the blank were 0.165 V off, where predicting no shift gives 0.166, though the three came out in the measured order. From the stack with no layer, which wasn't the check's zero, they were 0.05 V off. The measured values were interpolated or scaled from other doses, and the other elements and quantities are unchecked at this one. No measured shift was compared for Ba. Measured with Y alone, in other stacks: −0.14 V for 0.1 nm of its oxide, and −0.22 V for 0.7 nm (Zheng et al., IEEE Transactions on Electron Devices, 2022).", "limits": "There is no silicon channel, gate metal or fixed charge, and the layer was put at the interface by hand. The potentials have no explicit long-range electrostatics. PET-MAD's energies favour large dipoles more than r²SCAN's do, so it probably exaggerates differences between layers. The slab's free faces can set its gap. The melt's height is fixed by an assumed volume for each oxide, which the added thickness mostly repeats.", "note": "This is one small glass. Its step scatters from glass to glass by 0.6 to 1.2 V, depending on the layer, so only the mean of many is a prediction. A state's shares are as the DFT code divides it among the atoms, and another division would give other shares.", "zero_of_the_shifts": "The blank only adds HfO₂ to HfO₂, which should shift nothing, yet its vacuum step lies 0.21 ± 0.05 V from that of the stack with no layer, for an unknown cause. So the zero of these shifts is unsure by about that much, and those from the blank were mostly more negative than the measured ones.", "threshold_shift_of_all_cells_V": {"mean": -0.535, "standard_error": 0.074, "cells": 128, "mean_from_the_stack_with_no_layer": -0.322}, "r2SCAN": {"vacuum_step_hafnia_less_silica_eV": -1.531, "slab_gap_eV": 3.84, "highest_filled_state_shares": {"O": 0.95, "Si": 0.04, "Hf": 0.0, "Ba": 0.0, "Y": 0.0}, "lowest_empty_state_shares": {"O": 0.42, "Si": 0.0, "Hf": 0.56, "Ba": 0.0, "Y": 0.01}, "threshold_shift_V": 0.109, "largest_force_left_eV_per_angstrom": 0.08, "dopants": {"Ba": {"effective_coordination_number": 5.97, "oxygen_bond_angstrom": 2.831, "share_of_its_oxygens_on_Si": 0.93, "share_of_its_oxygens_on_Hf": 0.36}, "Y": {"effective_coordination_number": 5.03, "oxygen_bond_angstrom": 2.253, "share_of_its_oxygens_on_Si": 0.55, "share_of_its_oxygens_on_Hf": 0.73}}, "Si_O_Si_bridges": 42, "oxygens_on_one_Si": 12, "O_O_bonds": 0}, "HSE06_on_that_structure": {"vacuum_step_hafnia_less_silica_eV": -1.663, "slab_gap_eV": 4.911}, "structure_from_the_learned_potentials": {"cell_angstrom": [10.5, 10.5, 28.0], "elements": "O Si Si Si O O O Si O O O O O O O Si O O Si Si O O Si O O Si O O Si O Si O Si O Si O O O Si O O O O O Si Si O O O Si O O O O Si O O Si O O O O O Si O Si O Si Si Si O O O O Hf O O O Hf Hf O Hf O Hf Hf O O Hf O O O O Hf O O O O Hf Hf O O O Hf O O Hf O O O O Hf O Hf Hf O O Hf Hf Hf O O O O O O O O O Hf O O Hf Hf Hf Hf O O O O Hf O O O O O Ba Y O O Ba O Y O", "tags": "000101011001010100111011011100010111100000010000100101010111101011000101121212111112222212121112122222221121222112121211212212111121221211222111111111111", "positions_angstrom": [[7.743, 0.365, 5.594], [9.655, 6.299, 8.212], [7.18, 1.645, 6.469], [9.287, 6.68, 11.312], [1.966, 5.513, 5.796], [2.706, 3.744, 9.778], [10.245, 7.582, 7.427], [2.312, 9.351, 10.397], [9.653, 2.043, 10.468], [6.762, 8.245, 5.399], [7.498, 1.3, 8.047], [1.587, 8.028, 11.025], [8.402, 5.485, 7.562], [6.686, 0.478, 14.998], [0.429, 5.288, 8.134], [7.872, 5.742, 13.89], [3.124, 0.401, 6.82], [3.268, 7.054, 7.558], [1.593, 8.027, 14.395], [3.365, 4.213, 11.19], [8.926, 8.242, 11.545], [9.973, 4.476, 5.842], [4.995, 7.638, 10.824], [5.083, 7.419, 12.46], [5.882, 6.712, 7.386], [1.703, 6.664, 11.805], [2.035, 6.828, 13.395], [7.647, 10.323, 10.053], [1.796, 0.036, 7.69], [5.55, 1.588, 6.269], [4.544, 6.226, 8.145], [3.912, 8.742, 10.462], [3.195, 3.532, 8.236], [9.134, 6.47, 9.725], [2.683, 2.906, 13.901], [4.246, 10.406, 13.636], [2.232, 3.723, 15.239], [1.057, 1.199, 8.584], [6.973, 10.341, 8.596], [4.412, 6.795, 5.26], [4.245, 4.676, 7.762], [9.366, 8.758, 5.408], [4.045, 2.17, 8.345], [4.904, 3.899, 11.411], [7.913, 9.271, 5.988], [8.308, 4.665, 6.164], [7.144, 5.593, 5.361], [2.264, 9.379, 8.735], [2.5, 3.747, 12.536], [2.872, 6.86, 5.98], [5.365, 10.351, 8.238], [4.835, 6.408, 9.724], [7.734, 9.245, 7.637], [6.526, 8.129, 10.462], [6.051, 6.814, 5.775], [0.584, 10.129, 10.528], [7.751, 3.126, 6.138], [7.594, 9.116, 11.168], [8.905, 5.539, 15.174], [0.047, 7.854, 14.832], [2.639, 7.823, 15.608], [1.903, 3.441, 7.224], [0.207, 6.059, 11.753], [0.908, 4.65, 6.701], [2.928, 5.793, 11.275], [2.708, 0.085, 13.054], [0.64, 10.018, 6.719], [0.274, 8.526, 6.228], [4.538, 0.976, 7.387], [0.185, 1.022, 9.942], [1.712, 7.989, 5.59], [7.145, 9.9, 12.475], [5.733, 2.22, 16.802], [2.126, 5.776, 20.919], [9.712, 2.243, 18.469], [10.099, 2.281, 20.712], [1.76, 9.428, 13.653], [2.127, 9.276, 20.922], [4.848, 2.48, 18.613], [5.309, 5.788, 18.442], [8.409, 2.065, 16.86], [10.221, 5.686, 18.629], [0.588, 0.499, 19.079], [3.593, 9.275, 22.319], [6.257, 0.532, 21.217], [7.372, 2.283, 20.92], [4.844, 5.781, 20.735], [6.257, 7.53, 21.218], [0.677, 9.316, 17.09], [4.888, 0.529, 22.692], [2.952, 2.063, 18.232], [7.703, 4.032, 22.736], [9.789, 9.306, 18.546], [6.14, 3.987, 19.108], [0.839, 3.924, 19.057], [7.37, 9.282, 20.922], [8.456, 9.364, 16.689], [3.592, 2.275, 22.319], [8.849, 2.28, 22.3], [10.142, 7.531, 22.667], [7.701, 0.533, 22.735], [10.098, 5.78, 20.712], [3.591, 5.775, 22.317], [4.844, 9.281, 20.736], [0.748, 7.6, 19.125], [1.863, 0.528, 17.382], [2.444, 7.525, 22.736], [8.595, 0.432, 18.729], [2.445, 4.025, 22.735], [4.888, 7.527, 22.693], [1.013, 0.526, 21.2], [6.182, 5.648, 16.73], [2.089, 7.749, 17.527], [1.012, 4.025, 21.198], [5.83, 0.562, 18.936], [2.444, 0.525, 22.74], [4.833, 1.203, 15.206], [8.849, 5.779, 22.3], [2.03, 3.799, 17.286], [3.861, 4.354, 17.918], [10.143, 4.027, 22.668], [7.396, 7.291, 14.363], [10.14, 0.53, 22.668], [4.888, 4.029, 22.694], [6.189, 7.573, 19.109], [4.845, 2.282, 20.736], [6.886, 4.484, 14.069], [3.88, 7.21, 18.135], [4.91, 9.093, 18.545], [3.144, 0.641, 15.948], [2.127, 2.274, 20.922], [8.914, 7.598, 15.81], [1.012, 7.526, 21.198], [8.848, 9.28, 22.3], [7.207, 0.432, 17.066], [7.371, 5.781, 20.921], [1.279, 5.767, 17.281], [8.949, 4.232, 18.132], [7.702, 7.53, 22.734], [6.257, 4.031, 21.218], [10.098, 9.28, 20.712], [2.041, 1.46, 13.625], [2.979, 9.542, 18.271], [0.642, 2.207, 17.045], [8.293, 5.773, 12.298], [4.404, 5.56, 14.189], [5.969, 9.022, 13.899], [5.582, 9.578, 16.767], [4.317, 2.778, 14.139], [7.17, 2.856, 11.528], [9.168, 7.182, 17.751], [7.536, 4.014, 16.349], [2.745, 0.097, 11.458]]}, "structure_after_r2SCAN": {"cell_angstrom": [10.5, 10.5, 28.0], "elements": "O Si Si Si O O O Si O O O O O O O Si O O Si Si O O Si O O Si O O Si O Si O Si O Si O O O Si O O O O O Si Si O O O Si O O O O Si O O Si O O O O O Si O Si O Si Si Si O O O O Hf O O O Hf Hf O Hf O Hf Hf O O Hf O O O O Hf O O O O Hf Hf O O O Hf O O Hf O O O O Hf O Hf Hf O O Hf Hf Hf O O O O O O O O O Hf O O Hf Hf Hf Hf O O O O Hf O O O O O Ba Y O O Ba O Y O", "tags": "000101011001010100111011011100010111100000010000100101010111101011000101121212111112222212121112122222221121222112121211212212111121221211222111111111111", "positions_angstrom": [[7.743, 0.365, 5.594], [9.655, 6.299, 8.212], [7.18, 1.645, 6.469], [9.165, 6.632, 11.308], [1.966, 5.513, 5.796], [2.641, 3.679, 9.751], [10.245, 7.582, 7.427], [2.155, 9.274, 10.375], [9.586, 2.031, 10.39], [6.762, 8.245, 5.399], [7.498, 1.3, 8.047], [1.381, 7.938, 10.913], [8.402, 5.485, 7.562], [6.439, 0.326, 14.975], [0.429, 5.288, 8.134], [7.73, 5.571, 13.816], [3.124, 0.401, 6.82], [3.268, 7.054, 7.558], [1.418, 7.909, 14.338], [3.236, 4.162, 11.175], [8.775, 8.177, 11.588], [9.973, 4.476, 5.842], [4.896, 7.597, 10.834], [5.016, 7.32, 12.448], [5.882, 6.712, 7.386], [1.562, 6.599, 11.731], [1.969, 6.805, 13.294], [7.594, 10.302, 10.077], [1.796, 0.036, 7.69], [5.55, 1.588, 6.269], [4.544, 6.226, 8.145], [3.743, 8.65, 10.555], [3.195, 3.532, 8.236], [9.107, 6.49, 9.709], [2.473, 2.847, 13.844], [4.054, 10.273, 13.586], [1.963, 3.593, 15.19], [1.057, 1.199, 8.584], [6.973, 10.341, 8.596], [4.412, 6.795, 5.26], [4.245, 4.676, 7.762], [9.366, 8.758, 5.408], [4.045, 2.17, 8.345], [4.767, 3.89, 11.467], [7.913, 9.271, 5.988], [8.308, 4.665, 6.164], [7.144, 5.593, 5.361], [2.264, 9.379, 8.735], [2.306, 3.68, 12.476], [2.872, 6.86, 5.98], [5.365, 10.351, 8.238], [4.783, 6.379, 9.724], [7.734, 9.245, 7.637], [6.393, 8.151, 10.433], [6.051, 6.814, 5.775], [0.396, 10.046, 10.399], [7.751, 3.126, 6.138], [7.472, 9.086, 11.188], [8.748, 5.347, 15.103], [-0.13, 7.655, 14.704], [2.422, 7.657, 15.576], [1.903, 3.441, 7.224], [0.065, 5.99, 11.788], [0.908, 4.65, 6.701], [2.782, 5.733, 11.196], [2.513, -0.017, 13.037], [0.64, 10.018, 6.719], [0.274, 8.526, 6.228], [4.538, 0.976, 7.387], [0.105, 0.989, 9.876], [1.712, 7.989, 5.59], [6.976, 9.822, 12.502], [5.505, 1.991, 16.76], [1.838, 5.482, 20.845], [9.475, 1.982, 18.376], [9.811, 1.987, 20.638], [1.55, 9.361, 13.679], [1.839, 8.983, 20.848], [4.572, 2.202, 18.541], [5.063, 5.487, 18.355], [8.18, 1.806, 16.791], [9.965, 5.428, 18.551], [0.348, 0.22, 18.994], [3.305, 8.981, 22.245], [5.969, 0.238, 21.143], [7.084, 1.989, 20.846], [4.556, 5.487, 20.661], [5.969, 7.236, 21.144], [0.45, 9.05, 17.008], [4.6, 0.235, 22.618], [2.661, 1.805, 18.233], [7.415, 3.738, 22.662], [9.551, 9.057, 18.463], [5.866, 3.698, 19.053], [0.554, 3.644, 18.982], [7.082, 8.988, 20.848], [8.274, 9.159, 16.599], [3.304, 1.981, 22.245], [8.561, 1.986, 22.226], [9.854, 7.237, 22.593], [7.413, 0.239, 22.661], [9.81, 5.486, 20.638], [3.303, 5.481, 22.243], [4.556, 8.987, 20.662], [0.493, 7.336, 19.055], [1.653, 0.26, 17.31], [2.156, 7.231, 22.661], [8.347, 0.174, 18.674], [2.157, 3.732, 22.661], [4.6, 7.233, 22.618], [0.725, 0.232, 21.126], [5.909, 5.32, 16.628], [1.854, 7.478, 17.472], [0.724, 3.731, 21.123], [5.566, 0.269, 18.845], [2.156, 0.231, 22.666], [4.619, 1.128, 15.086], [8.561, 5.485, 22.226], [1.778, 3.536, 17.227], [3.608, 4.064, 17.851], [9.855, 3.733, 22.594], [7.214, 7.094, 14.328], [9.852, 0.236, 22.594], [4.6, 3.735, 22.619], [5.942, 7.26, 19.043], [4.557, 1.988, 20.662], [6.766, 4.29, 13.949], [3.646, 6.92, 18.047], [4.692, 8.788, 18.449], [3.024, 0.498, 15.962], [1.839, 1.98, 20.847], [8.759, 7.407, 15.732], [0.724, 7.232, 21.123], [8.56, 8.986, 22.226], [6.961, 0.179, 17.017], [7.083, 5.487, 20.846], [1.043, 5.506, 17.241], [8.702, 3.982, 18.023], [7.414, 7.236, 22.66], [5.969, 3.737, 21.144], [9.81, 8.986, 20.638], [1.887, 1.373, 13.607], [2.763, 9.268, 18.185], [0.412, 1.928, 16.953], [8.145, 5.676, 12.225], [4.306, 5.45, 14.104], [5.814, 8.887, 13.93], [5.469, 9.174, 16.696], [4.107, 2.75, 14.107], [7.133, 2.845, 11.359], [8.932, 6.938, 17.665], [7.341, 3.758, 16.226], [2.511, 0.024, 11.443]]}, "run_times": ["melt and quench of 2 cells with the learned potential PET-MAD, 64 runs (153 atoms): 1,870 to 5,090 s each on 4 vCPUs (AMD EPYC, Intel Xeon).", "r²SCAN relaxation, 128 runs (153 atoms): 103 to 1,250 s each on 16 vCPUs (AMD EPYC, Intel Xeon).", "HSE06 single point, 4 runs (153 atoms): 381 to 768 s each on 16 vCPUs (AMD EPYC, Intel Xeon)."]}